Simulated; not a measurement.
{"formula": "SrCoI4", "space_group": "I4_1/amd", "property": "relaxed structure and formation energy", "method": {"name": "r²SCAN+U+rVV10 (U = 2.3 eV on Co)", "program": "our DFT code", "known_error": "On oxides and halides with a U in our tests, it missed measured formation enthalpies by 0.03 eV per atom and volumes by 2% on average. Its competing phases and elements may have used any of our builds. Put on one zero, their energies agreed within 0.13 meV per atom in nine of ten, but about one magnetic run in fifty ended in another state."}, "notes": ["A learned potential took the relaxation's first steps, and DFT finished it. No distortion of lower symmetry was looked for, except any that an order of spins or orbitals brings, so the crystal may be unstable against one.", "The values with spin–orbit coupling rest on a further run, with no atom moved and the spins started along c. All the others leave it out. In our tests on six compounds, our DFT code and VASP differed by 0.01 eV per atom on average in the coupling's effect on the formation energy.", "The hull is built from a list of measured and predicted phases of these elements, in the same method. Most of those were relaxed by a learned potential and then loosely by DFT, which in a few left the potential's cell as it was.", "The energies of the metals with a U, and of O₂, F₂ and Cl₂, each have a shift that is fitted to measured formation enthalpies.", "Our list of phases has no other structure of this formula, so none was compared.", "In our tests on five chlorides and bromides, the gap in r²SCAN with a U was up to 1.5 eV too narrow.", "With spin–orbit coupling a gap in r²SCAN+U+rVV10 is usually too narrow, so it needn't be nearer the real one than the gap without.", "r²SCAN+U+rVV10 can choose the wrong magnetic order, or give one to a crystal that really has none."], "caution": "Some of these results are doubtful; see the notes after them.", "structure": {"origin_choice": 2, "cell": {"a": 10.458, "c": 9.225}, "sites": [["Sr", "4a", 0, 0.75, 0.125], ["Co", "4b", 0, 0.25, 0.375], ["I", "16h", 0, 0.0635, 0.1902]], "relaxed_in": "r²SCAN+U+rVV10 (U = 2.3 eV on Co)", "before_relaxation": {"source": "a guess, made by putting other elements into a known structure and scaling its cell", "space_group": "I4_1/amd", "origin_choice": 2, "cell": {"a": 10.673, "c": 9.023}, "sites": [["Sr", "4a", 0, 0.75, 0.125], ["Co", "4b", 0, 0.25, 0.375], ["I", "16h", 0, 0.0709, 0.2003]]}}, "values": {"formation_energy_eV_per_atom": -1.049, "energy_above_hull_meV_per_atom": 62, "band_gap_eV": 2.54, "gap_is_direct": false, "least_direct_gap_eV": 2.63, "density_g_per_cm3": 4.31, "volume_Å3_per_atom": 42.04, "magnetic_order": "antiferromagnetic", "kind_of_order_is_decided_in_this_method": true, "net_moment_μB_per_formula_unit": 0.0, "formation_energy_with_spin_orbit_eV_per_atom": -1.031, "band_gap_with_spin_orbit_eV": 2.35, "dimensions_of_bonding": 3, "is_polar": false, "nearest_neighbours_Å": {"Co–I": 2.59, "Sr–I": 3.33}, "neighbours": {"Sr": "8 I (4 at 3.33 and 4 at 3.50 Å)", "Co": "4 I at 2.59 Å [CoI₄ tetrahedron, angles 98 to 116°]", "I": "1 Co at 2.59 Å and 2 Sr at 3.33 and 3.50 Å"}, "lowest_mixture_of_other_formulas": [{"formula": "SrI2", "space_group": "Pnma", "share_of_atoms": 0.5, "formation_energy_eV_per_atom": -1.944, "structure_is_from": "the Materials Project"}, {"formula": "CoI2", "space_group": "P-3m1", "share_of_atoms": 0.5, "formation_energy_eV_per_atom": -0.276, "structure_is_from": "the Materials Project"}], "energy_above_that_mixture_meV_per_atom": 62}, "notes_on_the_results": {"notes": ["Through its 8 I, Sr shares edges with 4 Sr and 2 Co, and corners with 4 Co. Through its 4 I, Co shares edges with 2 Sr, and corners with 4 Sr.", "The formation energy is relative to fcc Sr (ferromagnetic in r²SCAN+rVV10, unlike the real metal; the moments lower that metal by about 8 meV per Sr atom), Co's fitted energy and solid I₂.", "Occupations of the d shells' natural orbitals, out of 1 for each spin, with U = 2.3 eV on Co: Co, majority 1.00 × 5 and minority 0.99 × 2, 0.15 × 2, 0.11.", "The electrons with a U may settle in several states, and this is the lowest that a search found in this cell.", "The band gap is indirect, from Γ to the zone-boundary point k = (0.5, 0.5, 0). The least direct gap lies at the zone-boundary point k = (0.5, 0, 0.5). Here k is in the reciprocal axes of the conventional cell."]}, "run_times": {"relaxation_and_ground_state": ["The learned potential PET-OMat, first guess at the structure, which DFT may not use (12 atoms): 8 s on 4 vCPUs (AMD EPYC).", "Our DFT code, r²SCAN+U+rVV10 single point, 10 runs (spin-polarised): from 15 s (12 atoms, 16 k-points, light settings) to 33 s (24 atoms, 8 k-points, light settings) on 4 vCPUs (Intel Xeon), summing to 4.0 min.", "Our DFT code, r²SCAN+U+rVV10 single point, 2 runs (24 atoms, 12 k-points, spin-polarised, light settings): 12 to 19 s each on 16 vCPUs (Intel Xeon).", "Our DFT code, r²SCAN+U+rVV10 search for the lowest filling of the orbitals, 2 runs (12 atoms, 2×2×2 k-mesh, spin-polarised, light settings): 52 s to 2.9 min each on 4 vCPUs (Intel Xeon).", "Our DFT code, r²SCAN+U+rVV10 relaxation, 3 runs (12 atoms, spin-polarised): from 20 s (3×3×3 k-mesh, 6 steps) to 37 s (72 k-points, 3 steps) on 16 vCPUs (Intel Xeon), summing to 79 s.", "Our DFT code, r²SCAN+U+rVV10 single point (12 atoms, 3×3×3 k-mesh, light settings): 39 s on 4 vCPUs (Intel Xeon).", "Our DFT code, r²SCAN+U+rVV10 single point with band energies, 3 runs (12 atoms, spin-polarised): from 18 s (3×3×3 k-mesh, bands at 9 k-points) to 38 s (72 k-points, bands at 26 k-points) on 16 vCPUs (Intel Xeon), summing to 84 s.", "Our DFT code, r²SCAN+U+rVV10+SOC single point with band energies, 2 runs (12 atoms, 3×3×3 k-mesh): 21 s (with a search for the band edges over many further k-points) and 39 s (bands at 9 k-points) on 16 vCPUs (Intel Xeon).", "Together these used 1.7 vCPU-hours."]}}